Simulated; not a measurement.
{"formula": "La4ON3", "space_group": "Cmmm", "property": "orbital make-up of the electronic states", "method": {"name": "r²SCAN, with Löwdin's projections of the states", "program": "our DFT code", "known_error": "In our tests on 61 crystals, our DFT code and VASP agreed within 0.05 eV on a centre and 1 point on a share nine times in ten, but another choice of orbitals often changes a share by 10 to 60% of itself, and typically moves a centre by 0.1 eV, or by 0.3 for an early metal's d and 0.7 for a metal's p."}, "notes": ["Our DFT code projects the states on free atoms' orbitals, made orthogonal by Löwdin's method, and our own script averages over energy, so counts and shares are approximate.", "A shell's centre is the mean energy of the middle 80% of its filled states, over all its element's atoms, and its marks are the means around their 10% and 90% points. Its count includes its share of the bonds, so a formally empty shell has one too.", "What a shell has below the lowest energy that is counted, as in the 2s bands of N, O and F, is left out, so its count can be short.", "Energies are from the Fermi level, and states are counted down to −12 eV. A shell may have gaps between its marks, so its centre is a mean and needn't be a level. Weight in a distant band can pull a mark far out, and the centre too.", "Densities of states are of both spins, and are converged to about 5%, except beside narrow peaks and in dips. Those at the Fermi level are averaged over about 0.1 eV, so beside a steep edge they take in its tail.", "The rest of the states lies in shells that aren't named, such as most elements' outer s, or in no orbital, as between the atoms. Most metals' empty p shells aren't projected on, so their neighbours' counts and shares take in part of that weight.", "The d shell of La is wide enough to take in part of the neighbours' states, so its weight in the filled states and at the Fermi level can be too high.", "The f shell of La is empty in the free atom, so its count is mixed in from other states, and its weight in the filled states and at the Fermi level depends much on the projection."], "structure": {"cell": {"a": 7.446, "b": 10.503, "c": 3.722}, "sites": [["La", "4g", 0.2457, 0, 0], ["La", "4j", 0, 0.249, 0.5], ["O", "2c", 0.5, 0, 0.5], ["N", "2d", 0, 0, 0.5], ["N", "4e", 0.25, 0.25, 0]], "relaxed_in": "r²SCAN", "starting_structure": "a calculated one from the Alexandria database"}, "values": {"filled_shells": {"La 5d": {"electrons_per_atom": 1.4, "centre_eV": -2.72, "lower_mark_eV": -4.7, "upper_mark_eV": -0.7}, "La 4f": {"electrons_per_atom": 0.2, "centre_eV": -2.48, "lower_mark_eV": -4.2, "upper_mark_eV": -1.0}, "O 2p": {"electrons_per_atom": 4.8, "centre_eV": -4.67, "lower_mark_eV": -4.9, "upper_mark_eV": -3.6}, "N 2p": {"electrons_per_atom": 4.0, "centre_eV": -2.53, "lower_mark_eV": -3.4, "upper_mark_eV": -1.7}}, "states_at_the_fermi_level_per_eV_per_atom": 0.2, "mean_states_per_eV_per_atom_in_ranges_from_the_fermi_level": {"−1.5 to 0 eV": 0.11, "−0.3 to 0 eV": 0.18, "0 to 0.3 eV": 0.24, "0 to 1.5 eV": 0.38}, "shares_at_the_fermi_level_percent": {"La 5d": 78, "La 4f": 11, "N 2p": 8, "O 2p": 1, "the rest": 1}, "states_at_the_fermi_level_per_eV_per_atom_of_its_element": {"La 5d": 0.31, "La 4f": 0.042, "O 2p": 0.022, "N 2p": 0.044}}, "ground_state": {"method": "r²SCAN", "program": "our DFT code", "energy_above_hull_meV_per_atom": 0, "magnetic_order": "none"}, "notes_on_the_results": {"notes": ["Within 1.5 eV of the Fermi level the density of states, per eV and atom and averaged over about 0.1 eV, is highest (0.56) at +1.20 eV. Within 1.5 eV of the Fermi level it is lowest (0.010) at −1.10 eV."]}, "run_times": {"this_property": ["Our DFT code, r²SCAN single point with density of states (8 atoms, 360 k-points, 2,178-point k-mesh for the density of states): 21 s on 16 vCPUs (AMD EPYC)."]}}